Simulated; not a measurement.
{"formula": "WNi2Ru", "space_group": "P4/mmm", "property": "plasma frequency and Fermi velocity", "method": {"name": "r²SCAN", "program": "The DFT code and BoltzTraP2 26.3.1", "known_error": "In our tests on 28 metals, its plasma frequencies missed the measured ones by 13% in the median and were mostly too high, most of all in the magnets Fe and FeSn, at 1.7 and 2.6 times the measured."}, "notes": ["BoltzTraP2 interpolated the bands from 360 irreducible k-points. The sums over the Fermi surface are at 300 K, without spin–orbit coupling. The plasma frequency is Drude's, unscreened. All electrons are taken to have one mean free path λ, which isn't calculated. Correlations that make electrons heavier are left out."], "structure": {"cell": {"a": 3.634, "c": 3.781}, "sites": [["W", "1a", 0, 0, 0], ["Ni", "2e", 0, 0.5, 0.5], ["Ru", "1c", 0.5, 0.5, 0]], "relaxed_in": "r²SCAN", "starting_structure": "a calculated one from the Alexandria database"}, "values": {"plasma_frequency_eV": 4.27, "rms_fermi_velocity_1e5_m_per_s": 3.67, "resistivity_times_mean_free_path_1e-16_ohm_m2": 11.6, "lowest_plasma_frequency_eV": 4.17, "highest_plasma_frequency_eV": 4.47, "resistivity_times_mean_free_path_along_best_axis_1e-16_ohm_m2": 11.2, "resistivity_times_mean_free_path_along_worst_axis_1e-16_ohm_m2": 12.6}, "ground_state": {"method": "r²SCAN", "program": "dft", "energy_above_hull_meV_per_atom": 53, "magnetic_order": "none"}, "notes_on_the_results": {"notes": ["The plasma frequency is 4.17 eV in the ab plane and 4.47 along c, with a root mean square of 4.27. On their own k-mesh, these sums have 0.65 states per eV and atom at the Fermi level.", "The resistivity times λ is 11.2 × 10⁻¹⁶ Ω m² in the ab plane and 12.6 along c, with a harmonic mean of 11.6."]}, "run_times": {"this_property": ["r²SCAN single point with band energies, 3 runs (4 atoms, 864 k-points): from 9 s (bands at 147 k-points) to 23 s (bands at 320 k-points) on 4 vCPUs (Intel Xeon), summing to 43 s.", "BoltzTraP2, band interpolation and Boltzmann transport, 2 runs (4 atoms): 10 s (6 bands, 147 irreducible k-points) and 12 s (7 bands, 360 irreducible k-points) on 4 vCPUs (AMD EPYC).", "Together these used 4.3 vCPU-minutes."]}}